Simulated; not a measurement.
{"formula": "CeAuGe", "space_group": "P6_3/mmc", "property": "electric field gradients and quadrupole couplings", "method": {"name": "r²SCAN", "program": "dft", "known_error": "These runs use the DFT code's usual PAW data, as the ground state did."}, "notes": ["The gradients are for atoms at rest. Vzz is the tensor's principal value of largest size. A coupling is the size of eQVzz/h, for the isotope's tabulated quadrupole moment Q (Stone, IAEA, INDC(NDS)-0833, 2021).", "Spin–orbit coupling is left out, which can move the gradients at and beside Ce and Au. In our tests it moved some heavy elements' by next to nothing, and Bi's in Bi₂Se₃ by over half.", "The gradients are those of the magnetic state, whose order, uneven filling of the orbitals or slight distortion can give a site a gradient or an asymmetry that the structure's symmetry forbids. Where it makes a site's atoms differ, the largest is given. An NQR line leaves out the hyperfine field of that order, which would split it.", "The remaining notes are on the crystal's structure and ground state.", "A measured crystal that otherwise matches it is reported with a distortion to a lower symmetry, which the calculated one lacks.", "r²SCAN leaves the 4f electron of trivalent Ce at the Fermi level, which can make an insulator a metal. A partly filled 4f shell has several states in r²SCAN, and a calculation can end in one that is up to 0.1 eV per atom above the lowest.", "r²SCAN can give a metal moments that are too large, or that the real one lacks, and can choose the wrong order."], "caution": "Some of these results are doubtful; see the notes after them.", "structure": {"cell": {"a": 4.457, "c": 8.139}, "sites": [["Ce", "2a", 0, 0, 0], ["Au", "2c", "1/3", "2/3", 0.25], ["Ge", "2d", "1/3", "2/3", 0.75]], "relaxed_in": "r²SCAN", "starting_structure": "a calculated one from the Materials Project"}, "values": {"sites": {"Ce": {"Vzz_1e21_V_per_m2": null}, "Au": {"Vzz_1e21_V_per_m2": 41.8, "asymmetry": 0.0, "Vzz_axis": "along c", "isotope": "197Au", "quadrupole_coupling_size_MHz": 553, "highest_NQR_line_MHz": 277}, "Ge": {"Vzz_1e21_V_per_m2": -6.31, "asymmetry": 0.0, "isotope": "73Ge", "quadrupole_coupling_size_MHz": 29.9, "highest_NQR_line_MHz": 4.99}}}, "ground_state": {"method": "r²SCAN", "program": "dft", "energy_above_hull_meV_per_atom": 5, "magnetic_order": "ferromagnetic", "kind_of_order_is_decided_in_this_method": false}, "notes_on_the_results": {"notes": ["In 10²¹ V/m², Vzz comes out as −0.62 (asymmetry 0.00) at Ce. That isn't given as a value, since the f shell may be partly filled, and this calculation can't be relied on for which of its orbitals are filled.", "By Löwdin's projections in the DFT code, Au's d orbitals hold 9.55 electrons, and dxy + dx²−y² − (dxz + dyz)/2 − dz² is −0.07, with z along the axis of Vzz. These counts move charge from anions to cations, so they compare only between sites with like neighbours, and to about 0.03 electron. A positive imbalance makes Vzz more positive, but uneven p orbitals, which aren't counted, often outweigh it.", "The gradient at Au is less sure than the known error says. Those of linear gold(I) were 11 to 38% too small, and those of square-planar gold(III) up to 1.9 mm/s off, most of all where the measured one is near zero.", "At Ge, a coarser mesh of k-points may change the gradient by up to a quarter, or by 0.04 × 10²¹ V/m² where it is small.", "The remaining notes are on the crystal's structure and ground state.", "The crystal's relaxation began in space group Pnma with 12 atoms in the primitive cell, and ended within 0.03 Å of the higher symmetry of space group P6_3/mmc.", "The crystal lies 5 meV per atom above another structure of this formula, a measured one (COD 1510083) in space group P6_3mc.", "The magnetic order is undecided, since the lowest states are too close to rank with confidence."]}, "run_times": {"this_property": ["r²SCAN single point with electric field gradients (12 atoms, 660 k-points, spin-polarised): 2.6 min on 16 vCPUs (Intel Xeon).", "r²SCAN single point with electric field gradients on a coarser k-mesh as a check (12 atoms, 320 k-points, spin-polarised): 3.7 min on 4 vCPUs (Intel Xeon).", "r²SCAN single point (12 atoms, 320 k-points, spin-polarised): 3.2 min on 16 vCPUs (AMD EPYC).", "Together these used 1.8 vCPU-hours."]}}